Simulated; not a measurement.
{"formula": "CaMgAg", "space_group": "Pnma", "property": "relaxed structure and formation energy", "method": {"name": "r²SCAN", "program": "dft", "known_error": "On alloys and other crystals with few anions or none in our tests, it missed measured formation enthalpies by 0.05 eV per atom and volumes by 1.5% on average."}, "notes": ["A learned potential took the relaxation's first steps, and DFT finished it. No distortion of lower symmetry was looked for, except any that an order of spins or orbitals brings, so the crystal may be unstable against one.", "The hull is built from a list of measured and predicted phases of these elements, in the same method. Most of those were relaxed by a learned potential and then loosely by DFT, which in a few left the potential's cell as it was.", "In our tests the cohesive energies of 22 transition metals missed by 0.4 eV per atom on average, and a compound carries its elements' errors in proportion.", "The states at the Fermi level are averaged over about 0.1 eV.", "The formation energy is relative to fcc Ca, hcp Mg and fcc Ag."], "structure": {"cell": {"a": 7.489, "b": 4.503, "c": 8.83}, "sites": [["Ca", "4c", 0.0355, 0.25, 0.1763], ["Mg", "4c", 0.1381, 0.25, 0.5589], ["Ag", "4c", 0.2656, 0.25, 0.8718]], "relaxed_in": "r²SCAN", "before_relaxation": {"source": "a calculated one from the Materials Cloud three-dimensional crystals database, as copied in the data set Massive Atomic Diversity", "space_group": "Pnma", "cell": {"a": 7.436, "b": 4.442, "c": 8.747}, "sites": [["Ca", "4c", 0.0341, 0.25, 0.1761], ["Mg", "4c", 0.1398, 0.25, 0.5599], ["Ag", "4c", 0.2663, 0.25, 0.8715]]}}, "values": {"formation_energy_eV_per_atom": -0.268, "energy_above_hull_meV_per_atom": 0, "cohesive_energy_eV_per_atom": 2.49, "band_gap_eV": 0.0, "states_at_fermi_level_per_eV_per_atom": 0.5, "unenhanced_sommerfeld_coefficient_mJ_per_K2_per_mol_of_atoms": 1.17, "density_g_per_cm3": 3.84, "volume_Å3_per_atom": 24.82, "magnetic_order": "none", "dimensions_of_bonding": 3, "is_polar": false, "nearest_neighbours_Å": {"Mg–Ag": 2.86, "Ca–Ag": 3.19}, "neighbours": {"Ca": "5 Ag (1 at 3.19, 2 at 3.20 and 2 at 3.21 Å), 6 Mg at 3.47 to 3.63 Å and 4 Ca (2 at 3.88 and 2 at 3.96 Å)", "Mg": "4 Ag (1 at 2.86, 2 at 2.88 and 1 at 2.92 Å), 2 Mg at 3.23 Å and 6 Ca at 3.47 to 3.63 Å [distorted cuboctahedron]", "Ag": "4 Mg (1 at 2.86, 2 at 2.88 and 1 at 2.92 Å) and 5 Ca (1 at 3.19, 2 at 3.20 and 2 at 3.21 Å)"}, "lowest_mixture_of_other_formulas": [{"formula": "Ca2Mg3Ag2", "space_group": "C2/m", "share_of_atoms": 0.778, "formation_energy_eV_per_atom": -0.233, "structure_is_from": "Alexandria"}, {"formula": "CaAg", "space_group": "Cmcm", "share_of_atoms": 0.222, "formation_energy_eV_per_atom": -0.306, "structure_is_from": "the Materials Project"}], "energy_above_that_mixture_meV_per_atom": -18}, "notes_on_the_results": {"notes": ["Another structure of this formula, one built by analogy with a form of CaAgZn, in space group C2/m, lies 30 meV per atom above the crystal.", "The relaxed crystal is itself among the listed phases, one from OQMD.", "No lower state came from starting with parallel or opposed spins."]}, "run_times": {"relaxation_and_ground_state": ["r²SCAN single point, 7 runs (12 atoms): from 9 s (108 k-points, light settings) to 2.6 min (108 k-points, spin-polarised, light settings) on 4 vCPUs, summing to 9.3 min.", "r²SCAN single point, 4 runs: from 13 s (12 atoms, 320 k-points) to 42 s (24 atoms, 54 k-points, spin-polarised, light settings) on 16 vCPUs, summing to 1.9 min.", "r²SCAN relaxation (12 atoms, 144 k-points, 6 steps): 32 s on 16 vCPUs (AMD EPYC).", "r²SCAN single point with band energies (12 atoms, 168 k-points, bands at 158 k-points): 16 s on 16 vCPUs (AMD EPYC).", "Together these used 81 vCPU-minutes."]}}